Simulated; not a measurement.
{"formula": "MgGa2Sn2", "space_group": "P4/mbm", "property": "Mössbauer parameters", "of": {"nucleus": "119Sn"}, "method": {"name": "r²SCAN", "program": "dft", "known_error": "In our tests its isomer shifts missed 27 measured ones by 0.12 mm/s on average, and its splittings were typically a quarter off, and too large for tin(II)."}, "notes": ["The parameters are for atoms at rest. Velocities are for the γ ray of 23.87 keV. The splitting has the sign of eQVzz, for the excited level's tabulated quadrupole moment Q of −132 mb (Stone, IAEA, INDC(NDS)-0833, 2021).", "The isomer shift is against CaSnO₃ or SnO₂, from the density at the nucleus by a straight line that is fitted to the measured shifts of 27 sites. How well it ranks similar crystals hasn't been tested.", "Spin–orbit coupling is left out, which can move the gradients at and beside Sn. In our tests it moved some heavy elements' by next to nothing, and Bi's in Bi₂Se₃ by over half.", "The remaining notes are on the crystal's structure and ground state.", "r²SCAN puts grey tin, the reference for Sn, about 0.1 eV per atom too far below white tin, the metal (against the real difference in Mehl et al., arXiv:2010.07168). So a metal's formation energy can be about 0.1 eV too high for each Sn atom, as our fit to measured intermetallics also finds, with a wide scatter. That changes its energy above the hull only where elemental Sn is a competing phase."], "structure": {"cell": {"a": 7.351, "c": 4.158}, "sites": [["Mg", "2a", 0, 0, 0], ["Ga", "4g", 0.1229, 0.6229, 0], ["Sn", "4h", 0.314, 0.814, 0.5]], "relaxed_in": "r²SCAN", "starting_structure": "a calculated one from the Alexandria database"}, "values": {"sites": {"Sn": {"isomer_shift_mm_per_s": 2.7, "quadrupole_splitting_mm_per_s": 0.28, "Vzz_1e21_V_per_m2": -3.24, "asymmetry": 0.38, "Vzz_axis": "along c"}}}, "ground_state": {"method": "r²SCAN", "program": "dft", "energy_above_hull_meV_per_atom": 178, "magnetic_order": "none"}, "notes_on_the_results": {"notes": ["By Löwdin's projections, Sn's valence shell holds 1.55 s and 2.44 p electrons, of which the p orbital along the axis of Vzz holds 0.80 electrons, and the two across it 0.82 each on average. These counts move charge from anions to cations, so they compare only between sites with like neighbours, and to about 0.03 electron. In our tests an imbalance of under 0.2 electron followed the gradient poorly. In a few test crystals an s electron was worth about +3.6 mm/s of shift, and a p electron −0.4."]}, "run_times": {"this_property": ["r²SCAN single point with electric field gradients (10 atoms, 1,782 k-points): 22 s on 16 vCPUs (Intel Xeon).", "r²SCAN single point with electric field gradients (10 atoms, 792 k-points): 52 s on 4 vCPUs (Intel Xeon).", "r²SCAN single point (10 atoms, 384 k-points): 43 s on 4 vCPUs (Intel Xeon).", "Together these used 12 vCPU-minutes."]}}